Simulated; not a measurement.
{"material": "β-Al₁.₅In₀.₂₅Ga₀.₂₅O₃/β-AlIn₀.₅Ga₀.₅O₃ on β-Ga₂O₃(001)", "family": "junctions of β-Ga₂O₃'s alloys", "design": {"substrate": "beta-Ga2O3", "face": "001", "first": "beta-Al1.5In0.25Ga0.25O3", "second": "beta-AlIn0.5Ga0.5O3"}, "junction": "β-Al₁.₅In₀.₂₅Ga₀.₂₅O₃/β-AlIn₀.₅Ga₀.₅O₃ on β-Ga₂O₃(001)", "structure": "β-gallia", "substrate": "β-Ga₂O₃", "face": "(001)", "method": {"program": "dft", "version": "0.2.0 for most permittivities and relaxations of superlattices", "settings": "PAW at 520 eV. Each layer is relaxed in r²SCAN as a strained bulk crystal. Its band edges are those of a dielectric-dependent hybrid, which is PBE0 with its share of exact exchange set once to the inverse of the layer's electronic permittivity in r²SCAN. r²SCAN adds the shifts from a finer k-mesh and from spin–orbit coupling. The potentials at the atoms of an r²SCAN superlattice line up the two layers, whose middles are held while the interfaces relax, and the barriers are the mean of its two interfaces'."}, "check_against_measurements": {"summary": "The barrier for electrons was compared with 10 measured junctions of β-(Al,Ga)₂O₃ on β-Ga₂O₃ (Bhuiyan et al., 2020, 2021 and 2023; Wakabayashi et al., 2018), each a valence offset from photoemission plus measured gaps, with up to 52% Al, which was rounded to eighths. Its mean error was 0.07 eV in a value and 0.12 eV in a change between two junctions, but nine of the ten come from one laboratory and are uncertain by 0.15 to 0.2 eV, and four are on (100), which isn't offered here since its calculated value depends by up to 0.2 eV on where the alloy's cell is cut. The barrier for holes, on which the type of alignment rests, failed its check, and the face's effect, alloys with In or more Al, other substrates and the gaps are unchecked.", "properties": {"barrier for electrons": {"bar": "met", "least_change_taken_as_resolved": "0.2 eV"}}, "failed": {"barrier for holes": "an error in a change of 0.133 eV, against a bar of 0.06 and 0.125 for predicting no change"}}, "warnings": "An alloy is one small ordered cell, the interfaces are undoped, and the atoms don't vibrate. Whether a layer could be grown, or would relax its strain, separate or take another structure, is untested.", "definitions": "The barrier for electrons is the second layer's conduction edge less the first's, and that for holes is the first's valence edge less the second's. Of the four methods, the last is the result, and the only one that the check against measurements speaks of. The substrate only sets the lattice in the plane. Strain is positive under tension, against a lattice that in an alloy is interpolated linearly between calculated ones.", "barriers_from_the_first_layer_into_the_second_eV": {"r²SCAN": {"electrons": -0.639, "holes": -0.171}, "HSE06": {"electrons": -0.628, "holes": -0.207}, "dielectric-dependent hybrid": {"electrons": -0.713, "holes": -0.355}, "that hybrid with spin–orbit coupling": {"electrons": -0.713, "holes": -0.355}}, "calculated_alignment": "straddling (type I)", "layers": [{"material": "β-Al₁.₅In₀.₂₅Ga₀.₂₅O₃", "is_an_ordered_model_of_an_alloy": true, "strains_along_the_cell_vectors_in_the_plane_percent": [1.26, 1.67], "principal_strains_in_the_plane_percent": [1.26, 1.67], "strain_along_the_growth_percent": -0.44, "mean_bonds_A": {"In–O": 2.14, "Al–O": 1.965, "Al–O in tetrahedra": 1.787, "Ga–O in tetrahedra": 1.836}, "electronic_permittivity_r2scan": 3.22, "share_of_exact_exchange": 0.311, "orbitals_of_the_edges_r2scan": {"valence": {"O 2p": 0.978, "Al 3p": 0.014}, "conduction": {"O 2s": 0.275, "O 2p": 0.114, "In 5s": 0.211, "Al 3s": 0.206, "Al 3p": 0.02, "Ga 4s": 0.166}}, "gap_eV": {"r²SCAN": 3.761, "HSE06": 4.844, "dielectric-dependent hybrid": 6.209, "that hybrid with spin–orbit coupling": 6.21}, "structure_before_relaxing_A": {"symbols": ["O", "O", "O", "O", "O", "O", "O", "O", "O", "O", "O", "O", "In", "Al", "Al", "Al", "Al", "Al", "Al", "Ga"], "cell": [[12.254, 0.0, 0.0], [0.0, 3.039, 0.0], [-1.323737, 0.0, 5.512489]], "positions": [[1.876299, 0.0, 0.606374], [8.003299, 1.5195, 0.606374], [5.737784, 0.0, 1.41671], [11.864784, 1.5195, 1.41671], [9.555585, 0.0, 2.408958], [3.428585, 1.5195, 2.408958], [1.374678, 0.0, 3.103531], [7.501678, 1.5195, 3.103531], [5.19248, 0.0, 4.095779], [-0.93452, 1.5195, 4.095779], [9.053964, 0.0, 4.906115], [2.926964, 1.5195, 4.906115], [7.671987, 0.0, 1.730922], [1.544987, 1.5195, 1.730922], [3.258277, 0.0, 3.781567], [9.385277, 1.5195, 3.781567], [10.879774, 0.0, 1.13006], [4.752774, 1.5195, 1.13006], [0.050489, 0.0, 4.382429], [6.177489, 1.5195, 4.382429]]}, "structure_after_relaxing_A": {"symbols": ["O", "O", "O", "O", "O", "O", "O", "O", "O", "O", "O", "O", "In", "Al", "Al", "Al", "Al", "Al", "Al", "Ga"], "cell": [[12.254, 0.0, 0.0], [0.0, 3.039, 0.0], [-1.327297, 0.0, 5.536211]], "positions": [[1.778498, -0.0, 0.619462], [8.036559, 1.5195, 0.446779], [5.494121, -0.0, 1.317706], [11.905941, 1.5195, 1.469155], [9.747141, 0.0, 2.512076], [3.322596, 1.5195, 2.342003], [1.352571, -0.0, 3.151841], [7.608629, 1.5195, 3.296823], [5.054987, -0.0, 3.994982], [-0.833032, 1.5195, 4.171937], [9.298006, 0.0, 5.017751], [2.930978, 1.5195, 4.856803], [7.639269, -0.0, 1.774129], [1.495725, 1.5195, 1.746437], [3.176817, -0.0, 3.73032], [9.554209, 1.5195, 3.902682], [11.007252, 0.0, 1.213133], [4.597473, 1.5195, 1.055332], [0.055614, 0.0, 4.427047], [6.043674, 1.5195, 4.31571]]}}, {"material": "β-AlIn₀.₅Ga₀.₅O₃", "is_an_ordered_model_of_an_alloy": true, "strains_along_the_cell_vectors_in_the_plane_percent": [-1.14, -0.95], "principal_strains_in_the_plane_percent": [-1.14, -0.95], "strain_along_the_growth_percent": 1.13, "mean_bonds_A": {"In–O": 2.129, "Al–O": 1.969, "Al–O in tetrahedra": 1.788, "Ga–O in tetrahedra": 1.828}, "electronic_permittivity_r2scan": 3.44, "share_of_exact_exchange": 0.291, "orbitals_of_the_edges_r2scan": {"valence": {"O 2s": 0.005, "O 2p": 0.97, "Al 3p": 0.017}, "conduction": {"O 2s": 0.266, "O 2p": 0.131, "In 5s": 0.24, "In 5p": 0.022, "Al 3s": 0.103, "Al 3p": 0.01, "Ga 4s": 0.226}}, "gap_eV": {"r²SCAN": 2.951, "HSE06": 4.009, "dielectric-dependent hybrid": 5.141, "that hybrid with spin–orbit coupling": 5.142}, "structure_before_relaxing_A": {"symbols": ["O", "O", "O", "O", "O", "O", "O", "O", "O", "O", "O", "O", "In", "Al", "In", "Al", "Al", "Ga", "Al", "Ga"], "cell": [[12.254, 0.0, 0.0], [0.0, 3.039, 0.0], [-1.312956, 0.0, 5.706573]], "positions": [[1.877485, 0.0, 0.627723], [8.004485, 1.5195, 0.627723], [5.740554, 0.0, 1.466589], [11.867554, 1.5195, 1.466589], [9.560296, 0.0, 2.493773], [3.433296, 1.5195, 2.493773], [1.380748, 0.0, 3.212801], [7.507748, 1.5195, 3.212801], [5.20049, 0.0, 4.239984], [-0.92651, 1.5195, 4.239984], [9.063559, 0.0, 5.07885], [2.936559, 1.5195, 5.07885], [7.675372, 0.0, 1.791864], [1.548372, 1.5195, 1.791864], [3.265672, 0.0, 3.914709], [9.392672, 1.5195, 3.914709], [10.881984, 0.0, 1.169848], [4.754984, 1.5195, 1.169848], [0.05906, 0.0, 4.536726], [6.18606, 1.5195, 4.536726]]}, "structure_after_relaxing_A": {"symbols": ["O", "O", "O", "O", "O", "O", "O", "O", "O", "O", "O", "O", "In", "Al", "In", "Al", "Al", "Ga", "Al", "Ga"], "cell": [[12.254, 0.0, 0.0], [0.0, 3.039, 0.0], [-1.274202, 0.0, 5.734666]], "positions": [[1.663922, -0.0, 0.563453], [8.173168, 1.5195, 0.578152], [5.643856, -0.0, 1.464739], [11.813107, 1.5195, 1.430918], [9.800312, 0.0, 2.618166], [3.24516, 1.5195, 2.285575], [1.179486, -0.0, 3.1165], [7.734638, 1.5195, 3.449091], [5.335942, 0.0, 4.269928], [-0.833309, 1.5195, 4.303749], [9.315875, 0.0, 5.171214], [2.806629, 1.5195, 5.156514], [7.74507, 0.0, 1.920277], [1.377198, 1.5195, 1.688292], [3.234727, -0.0, 3.814389], [9.602599, 1.5195, 4.046374], [10.94249, 0.0, 1.196602], [4.66826, 1.5195, 1.116928], [0.037307, -0.0, 4.538065], [6.311538, 1.5195, 4.617738]]}}], "superlattice": {"thicknesses_A": {"β-Al₁.₅In₀.₂₅Ga₀.₂₅O₃": 13.8, "β-AlIn₀.₅Ga₀.₅O₃": 14.3}, "atoms_held": [1, 4, 7, 10, 13, 16, 19, 21, 23, 25, 26, 28, 31, 34, 37, 39, 41, 44, 46, 48, 51, 53, 54, 56, 58, 60, 63, 66, 69, 72, 75, 78, 80, 82, 85, 88, 91, 93, 95, 98], "structure_before_relaxing_A": {"symbols": ["O", "O", "O", "O", "O", "O", "O", "O", "O", "O", "O", "O", "O", "O", "O", "O", "O", "O", "O", "O", "O", "O", "O", "O", "O", "O", "O", "O", "O", "O", "In", "In", "In", "Al", "Al", "Al", "Al", "Al", "Al", "Al", "Al", "Al", "Al", "Al", "Al", "Al", "Al", "Al", "Ga", "Ga", "O", "O", "O", "O", "O", "O", "O", "O", "O", "O", "O", "O", "O", "O", "O", "O", "O", "O", "O", "O", "O", "O", "O", "O", "O", "O", "O", "O", "O", "O", "In", "In", "Al", "Al", "In", "In", "In", "Al", "Al", "Al", "Al", "Al", "Ga", "Ga", "Al", "Al", "Al", "Ga", "Ga", "Ga"], "cell": [[12.254, 0.0, 0.0], [0.0, 3.039, 0.0], [5.750252, 0.0, 28.177192]], "positions": [[1.778498, 0.0, 0.619462], [12.705201, 0.0, 6.155673], [11.377904, 0.0, 11.691884], [8.036559, 1.5195, 0.446779], [6.709262, 1.5195, 5.98299], [5.381965, 1.5195, 11.519201], [5.494121, 0.0, 1.317706], [4.166824, 0.0, 6.853917], [2.839527, 0.0, 12.390128], [11.905941, 1.5195, 1.469155], [10.578644, 1.5195, 7.005366], [9.251347, 1.5195, 12.541577], [9.747141, 0.0, 2.512076], [8.419844, 0.0, 8.048287], [7.092547, 0.0, 13.584498], [3.322596, 1.5195, 2.342003], [1.995299, 1.5195, 7.878214], [12.922002, 1.5195, 13.414425], [1.352571, 0.0, 3.151841], [12.279274, 0.0, 8.688052], [7.608629, 1.5195, 3.296823], [6.281332, 1.5195, 8.833034], [5.054987, 0.0, 3.994982], [3.72769, 0.0, 9.531193], [11.420968, 1.5195, 4.171937], [10.093671, 1.5195, 9.708148], [9.298006, 0.0, 5.017751], [7.970709, 0.0, 10.553962], [2.930978, 1.5195, 4.856803], [13.857681, 1.5195, 10.393014], [7.639269, 0.0, 1.774129], [6.311972, 0.0, 7.31034], [4.984675, 0.0, 12.846551], [1.495725, 1.5195, 1.746437], [12.422428, 1.5195, 7.282648], [11.095131, 1.5195, 12.818859], [3.176817, 0.0, 3.73032], [14.10352, 0.0, 9.266531], [9.554209, 1.5195, 3.902682], [8.226912, 1.5195, 9.438893], [11.007252, 0.0, 1.213133], [9.679955, 0.0, 6.749344], [8.352658, 0.0, 12.285555], [4.597473, 1.5195, 1.055332], [3.270176, 1.5195, 6.591543], [14.196879, 1.5195, 12.127754], [12.309614, 0.0, 4.427047], [10.982317, 0.0, 9.963258], [6.043674, 1.5195, 4.31571], [4.716377, 1.5195, 9.851921], [9.962579, 0.0, 17.271313], [8.688377, 0.0, 23.005979], [4.217825, 1.5195, 17.286012], [15.197623, 1.5195, 23.020678], [13.942513, 0.0, 18.172599], [12.668311, 0.0, 23.907265], [7.857764, 1.5195, 18.138778], [6.583562, 1.5195, 23.873444], [5.844969, 0.0, 19.326026], [16.824767, 0.0, 25.060692], [11.543817, 1.5195, 18.993435], [10.269615, 1.5195, 24.728101], [10.752345, 0.0, 14.089694], [9.478143, 0.0, 19.82436], [8.203941, 0.0, 25.559026], [5.053497, 1.5195, 14.422285], [16.033295, 1.5195, 20.156951], [14.759093, 1.5195, 25.891617], [14.908801, 0.0, 15.243122], [13.634599, 0.0, 20.977788], [12.360397, 0.0, 26.712454], [8.73955, 1.5195, 15.276943], [7.465348, 1.5195, 21.011609], [6.191146, 1.5195, 26.746275], [6.634734, 0.0, 16.144408], [5.360532, 0.0, 21.879074], [16.34033, 0.0, 27.61374], [12.379488, 1.5195, 16.129708], [11.105286, 1.5195, 21.864374], [9.831084, 1.5195, 27.59904], [16.043727, 0.0, 18.628137], [14.769525, 0.0, 24.362803], [9.675855, 1.5195, 18.396152], [8.401653, 1.5195, 24.130818], [12.807586, 0.0, 14.787583], [11.533384, 0.0, 20.522249], [10.259182, 0.0, 26.256915], [6.921458, 1.5195, 15.019568], [5.647256, 1.5195, 20.754234], [16.627054, 1.5195, 26.4889], [6.987147, 0.0, 17.904462], [5.712945, 0.0, 23.639128], [12.966917, 1.5195, 17.824788], [11.692715, 1.5195, 23.559454], [9.610166, 0.0, 15.511259], [8.335964, 0.0, 21.245925], [7.061762, 0.0, 26.980591], [3.630397, 1.5195, 15.590932], [14.610195, 1.5195, 21.325598], [13.335993, 1.5195, 27.060264]]}, "structure_after_relaxing_A": {"symbols": ["O", "O", "O", "O", "O", "O", "O", "O", "O", "O", "O", "O", "O", "O", "O", "O", "O", "O", "O", "O", "O", "O", "O", "O", "O", "O", "O", "O", "O", "O", "In", "In", "In", "Al", "Al", "Al", "Al", "Al", "Al", "Al", "Al", "Al", "Al", "Al", "Al", "Al", "Al", "Al", "Ga", "Ga", "O", "O", "O", "O", "O", "O", "O", "O", "O", "O", "O", "O", "O", "O", "O", "O", "O", "O", "O", "O", "O", "O", "O", "O", "O", "O", "O", "O", "O", "O", "In", "In", "Al", "Al", "In", "In", "In", "Al", "Al", "Al", "Al", "Al", "Ga", "Ga", "Al", "Al", "Al", "Ga", "Ga", "Ga"], "cell": [[12.254, 0.0, 0.0], [0.0, 3.039, 0.0], [5.750252, 0.0, 28.177192]], "positions": [[1.716398, -0.0, 0.563414], [12.705201, 0.0, 6.155673], [11.325481, -0.0, 11.667649], [8.152928, 1.5195, 0.490607], [6.709262, 1.5195, 5.98299], [5.344564, 1.5195, 11.545202], [5.536901, 0.0, 1.338481], [4.166824, 0.0, 6.853917], [2.861354, -0.0, 12.445291], [11.876653, 1.5195, 1.443084], [10.578644, 1.5195, 7.005366], [9.194905, 1.5195, 12.501821], [9.762006, 0.0, 2.518741], [8.419844, 0.0, 8.048287], [7.108463, 0.0, 13.610531], [3.303347, 1.5195, 2.354401], [1.995299, 1.5195, 7.878214], [12.906149, 1.5195, 13.255699], [1.339324, -0.0, 3.135382], [12.279274, 0.0, 8.688052], [7.611748, 1.5195, 3.307265], [6.281332, 1.5195, 8.833034], [5.047875, -0.0, 3.991044], [3.72769, 0.0, 9.531193], [11.424491, 1.5195, 4.180698], [10.093671, 1.5195, 9.708148], [9.298006, 0.0, 5.017751], [7.945199, -0.0, 10.542064], [2.930978, 1.5195, 4.856803], [13.883206, 1.5195, 10.382641], [7.670326, 0.0, 1.795174], [6.311972, 0.0, 7.31034], [5.018062, 0.0, 12.894176], [1.470419, 1.5195, 1.691738], [12.422428, 1.5195, 7.282648], [11.013293, 1.5195, 12.771789], [3.150726, -0.0, 3.730454], [14.10352, 0.0, 9.266531], [9.569879, 1.5195, 3.902531], [8.226912, 1.5195, 9.438893], [10.987789, 0.0, 1.16894], [9.679955, 0.0, 6.749344], [8.318751, -0.0, 12.278215], [4.616042, 1.5195, 1.141588], [3.270176, 1.5195, 6.591543], [14.257627, 1.5195, 12.089969], [12.309614, 0.0, 4.427047], [10.970265, -0.0, 9.946344], [6.043674, 1.5195, 4.31571], [4.722824, 1.5195, 9.85639], [9.974269, 0.0, 17.284827], [8.688377, 0.0, 23.005979], [4.261983, 1.5195, 17.304447], [15.197623, 1.5195, 23.020678], [13.942513, 0.0, 18.172599], [12.68048, 0.0, 23.870835], [7.857764, 1.5195, 18.138778], [6.586754, 1.5195, 23.874685], [5.844969, 0.0, 19.326026], [16.832378, 0.0, 25.059688], [11.543817, 1.5195, 18.993435], [10.274038, 1.5195, 24.745175], [10.809769, 0.0, 14.154973], [9.478143, 0.0, 19.82436], [8.204742, -0.0, 25.563309], [5.064534, 1.5195, 14.419136], [16.033295, 1.5195, 20.156951], [14.774008, 1.5195, 25.872134], [14.961881, 0.0, 15.274316], [13.634599, 0.0, 20.977788], [12.351358, 0.0, 26.627648], [8.753006, 1.5195, 15.288966], [7.465348, 1.5195, 21.011609], [6.203255, 1.5195, 26.755488], [6.635954, -0.0, 16.149967], [5.360532, 0.0, 21.879074], [16.368776, 0.0, 27.602499], [12.419754, 1.5195, 16.122806], [11.105286, 1.5195, 21.864374], [9.843368, 1.5195, 27.661914], [16.043727, 0.0, 18.628137], [14.771168, 0.0, 24.352222], [9.675855, 1.5195, 18.396152], [8.411977, 1.5195, 24.133174], [12.887561, 0.0, 14.791771], [11.533384, 0.0, 20.522249], [10.235001, -0.0, 26.302991], [6.925324, 1.5195, 15.028348], [5.647256, 1.5195, 20.754234], [16.640203, 1.5195, 26.472098], [6.983976, -0.0, 17.911433], [5.712945, 0.0, 23.639128], [12.966794, 1.5195, 17.828921], [11.692715, 1.5195, 23.559454], [9.629764, 0.0, 15.537578], [8.335964, 0.0, 21.245925], [7.072225, 0.0, 26.984567], [3.673824, 1.5195, 15.615977], [14.610195, 1.5195, 21.325598], [13.309334, 1.5195, 26.983325]]}}, "run_times": ["r²SCAN relaxation of a strained layer in the DFT code, 2 runs (20 atoms): 36 to 46 s each on 16 vCPUs (AMD EPYC).", "r²SCAN bands and permittivity of a strained layer in the DFT code, 2 runs (20 atoms): 65 to 144 s each on 16 vCPUs (AMD EPYC, Intel Xeon).", "r²SCAN, HSE06, dielectric-dependent hybrid and spin–orbit levels of a strained layer in the DFT code, 2 runs (20 atoms): 93 to 126 s each on 16 vCPUs (Intel Xeon).", "r²SCAN relaxation of the superlattice (100 atoms): 93 s on 16 vCPUs (AMD EPYC)."]}